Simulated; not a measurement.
{"formula": "Ba2CaAl2P4", "space_group": "C2/m", "property": "point defect", "of": {"defect": "Ba vacancy"}, "method": {"name": "r²SCAN+rVV10 supercell at one k-point, searched from several starting structures in PBEsol, corrected for its size, and set against HSE06's band edges", "program": "VASP 6.6.1, with our DFT code for the band edges and the permittivity, and pydefect 0.10.1 for the correction"}, "notes": ["Charges from +2 to −2 were calculated, in a supercell of 54 atoms whose images lie 10.7 Å apart. There, at one mean-value k-point, away from Γ, VASP relaxed 29 defect structures with PBEsol, and then, with r²SCAN+rVV10, the best at each charge that the defect held. A relaxation stops, often at its first step in the second functional, once it is predicted to gain under 4 meV more in the first or 8 meV in the second, and that gain is counted. One that runs out of steps may have up to 50 meV left. The size correction (after Kumagai and Oba) uses a static permittivity of 14.5 to 17.1 by axis.", "At a charge of 0 or above, the vacancy's holes can bond the anions around it in many ways. So further starting structures brought those anions together, or moved one towards the empty site. The most promising new structures, if any, were also relaxed in r²SCAN+rVV10, and count where it finds them clearly lower. A still lower one isn't ruled out."], "caution": "Some of these results are doubtful; see the notes after them.", "structure": {"cell": {"a": 15.568, "b": 4.015, "c": 7.581, "beta": 109.69}, "sites": [["Ba", "4i", 0.1233, 0, 0.5421], ["Ca", "2a", 0, 0, 0], ["Al", "4i", 0.329, 0, 0.0229], ["P", "4i", 0.2109, 0, 0.1747], ["P", "4i", 0.4723, 0, 0.2469]], "relaxed_in": "r²SCAN+rVV10", "starting_structure": "a calculated one from the Alexandria database"}, "values": {"host_band_gap_eV": 1.01, "stable_charges": [0, -2], "further_charges_may_be_stable": true, "transition_levels": [{"charges": "0/-2", "above_valence_band_eV": 0.23, "below_conduction_band_eV": 0.78}], "formation_energy_with_fermi_level_at_valence_band_top_eV": {"0": 2.29, "-2": 2.76}, "formation_energy_with_fermi_level_in_mid_gap_eV": 1.74, "growth_for_these_energies": {"favours_the_defect": "most", "chemical_potentials_from_elements_at_0_K_eV": {"Ba": -2.24}, "in_equilibrium_with": ["the phases into which the crystal would decompose, in its place", "solid Ba₃Al₂P₄ from the Materials Project", "solid BaP₂ from the Materials Project", "solid Ba₃Al₃P₅ from the Materials Project"]}, "opposite_growth": {"chemical_potentials_from_elements_at_0_K_eV": {"Ba": -1.24}, "in_equilibrium_with": ["the phases into which the crystal would decompose, in its place", "solid Ba₃Al₂P₄ from the Materials Project", "solid Ca₃Al₂P₄ from the Materials Project", "solid BaAl₄ from the Materials Project", "solid Ca₃AlP₃ (structure by analogy)"], "adds_to_formation_energy_eV": 0.99}}, "ground_state": {"method": "r²SCAN+rVV10", "program": "our DFT code", "energy_above_hull_meV_per_atom": 6, "magnetic_order": "none"}, "notes_on_the_results": {"notes": ["Aligned by the mean electrostatic potential, HSE06's valence-band top lies 0.27 eV below r²SCAN+rVV10's, and its conduction-band bottom 0.11 eV above r²SCAN+rVV10's, whose gap is 0.64 eV with the supercell's settings. Unless it is said below, a deep level stays put while those edges move, so its depth changes by that edge's shift.", "The level (0/−2) takes more than one electron at once, but there the charge −1 lies 0.08 eV higher by a hydrogen-like estimate, so near that a negative U isn't shown. No positive state was found to be stable in the gap (though the crossing (+2/0) lies only 0.09 eV inside the valence band).", "At a charge of −2, its 7 nearest P (at first 3.23 to 3.49 Å away) move about 0.05 Å outwards, its nearest Ba (at first 3.67 Å away) moves about 0.4 Å inwards, its 2 nearest Al (at first 3.72 Å away) move about 0.05 Å inwards, and its nearest Ca (at first 3.91 Å away) moves about 0.15 Å inwards. At a charge of 0, its 7 nearest P (at first 3.23 to 3.49 Å away) move by up to 0.3 Å outwards and 0.4 Å inwards, its nearest Ba (at first 3.67 Å away) moves by under 0.05 Å on average, its 2 nearest Al (at first 3.72 Å away) move by up to 0.4 Å inwards, and its nearest Ca (at first 3.91 Å away) moves about 0.3 Å inwards, and two P have formed a bond of 2.48 Å.", "At a charge of +2 it or the atoms near it can rearrange, but the best such structure that was found misses being stable by 0.17 eV where it comes nearest: its 7 nearest P (at first 3.23 to 3.49 Å away) move by up to 0.2 Å outwards and 0.4 Å inwards, its nearest Ba (at first 3.67 Å away) moves about 0.35 Å outwards, its 2 nearest Al (at first 3.72 Å away) move about 0.35 Å inwards, and its nearest Ca (at first 3.91 Å away) moves about 0.45 Å inwards, and 4 atoms have between them formed 2 P–P bonds of 2.46 to 2.50 Å.", "These energies put the crystal 6 meV per atom above its competing phases of other formulas, which is within the functional's error, so it is taken as level with them, which narrows the chemical potentials' range or fixes them.", "These numbers aren't settled, and are only for information. With the Fermi level at the valence-band top, the formation energy came out at 2.46 eV at a charge of +2.", "The remaining notes are on the crystal's structure and ground state.", "At its size, the gap in r²SCAN+rVV10 is typically 20 to 40% too narrow, by our tests, and can be under half the real one."], "on_the_method": {"known_error": "This sort of defect wasn't checked systematically, but donors' levels deeper than 0.1 eV were 0.4 eV from measured ones on average, and anion vacancies' 0.6 eV; formation energies were 0.5 eV off for Schottky and Frenkel pairs, nearly all in halides, and a like calculation of neutral oxygen vacancies was 0.8 eV off."}}, "run_times": {"this_property": ["Our DFT code, r²SCAN single point, 2 runs (9 atoms): 9 s (48 k-points) and 17 s (200 k-points) on 4 vCPUs (AMD EPYC).", "Our DFT code, r²SCAN single point with band energies (9 atoms, 108 k-points, bands at 179 k-points): 9 s on 16 vCPUs (AMD EPYC).", "Our DFT code, r²SCAN single point with band energies, 2 runs (9 atoms, 108 k-points): 12 s (bands at 37 k-points) and 20 s (bands at 32 k-points) on 4 vCPUs (AMD EPYC).", "Our DFT code, HSE06 single point with band energies (9 atoms, 80 k-points, bands at 3 k-points): 2.0 min on 16 vCPUs (AMD EPYC).", "Our DFT code, r²SCAN single point with band energies (9 atoms, 96 k-points, bands at 4 k-points): 12 s on 4 vCPUs (AMD EPYC).", "Our DFT code, r²SCAN DFPT Γ-point phonons, permittivity and Born charges with their ground state (9 atoms, 200 k-points, 945-point k-mesh for the density and further k-points of its own for the field's response): 1.7 min on 16 vCPUs (AMD EPYC).", "pydefect, finite-size charge corrections, 19 runs: 2 to 3 s each on 4 vCPUs (Intel Xeon), summing to 40 s.", "Its runs, timed or not, include those on the perfect crystal, and any on an element, but not those behind its hull of competing phases."]}}